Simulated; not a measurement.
{"formula": "Sr2Mg2Bi3", "space_group": "C2/m", "property": "spin–orbit splittings at the band edges", "method": {"name": "r²SCAN with spin–orbit coupling", "program": "dft", "known_error": "In our tests on 11 semiconductors with no atom heavier than tellurium, r²SCAN's split-off energies were typically 5% under the measured ones (in Carrier and Wei, arXiv:cond-mat/0403409), while its gaps are usually too narrow, and its spin splittings have had only one test against measurement (Sakano et al., arXiv:1205.3005)."}, "notes": ["The bands, and so the gap, were made self-consistent with spin–orbit coupling, with no atom moved.", "The crystal has an inversion, which with time reversal keeps every level twofold, so no band's spins are split.", "Coordinates of k are in the reciprocal axes of the conventional cell.", "The remaining notes are on the crystal's structure and ground state.", "The ground state's two gaps alone don't show whether spin–orbit coupling has inverted the bands.", "Without spin–orbit coupling, the gap in r²SCAN+rVV10 of a compound of Pb, Bi or Po can be far wider than the real one, as it is in PbTe and Bi₂Te₃.", "With spin–orbit coupling a gap in r²SCAN+rVV10 is usually too narrow, unless the bands are inverted, so it needn't be nearer the real one than the gap without."], "caution": "Some of these results are doubtful; see the notes after them.", "structure": {"cell": {"a": 17.632, "b": 4.819, "c": 13.304, "beta": 125.75}, "sites": [["Sr", "4i", 0.1046, 0, 0.4544], ["Sr", "4i", 0.2348, 0, 0.8332], ["Mg", "4i", 0.0854, 0, 0.1576], ["Mg", "4i", 0.4587, 0, 0.1839], ["Bi", "4i", 0.1217, 0, 0.9691], ["Bi", "4i", 0.3408, 0, 0.6847], ["Bi", "4i", 0.4122, 0, 0.3682]], "relaxed_in": "r²SCAN+rVV10", "starting_structure": "a calculated one from the Alexandria database"}, "values": {"r²SCAN_gap_without_the_coupling_eV": 0.35, "r²SCAN_gap_with_the_coupling_eV": 0.08, "valence_top_at": "near k = (0.15, 0, 0.21)", "conduction_bottom_at": "near k = (0.15, 0, 0.21)", "valence_spin_splitting_meV": 0, "valence_spin_splitting_coefficient_α_eV_Å": 0, "conduction_spin_splitting_meV": 0, "conduction_spin_splitting_coefficient_α_eV_Å": 0}, "ground_state": {"method": "r²SCAN+rVV10", "program": "dft", "energy_above_hull_meV_per_atom": 14, "magnetic_order": "none"}, "notes_on_the_results": {"notes": ["In so narrow a gap the coupling may have inverted the bands, which this calculation doesn't check.", "Without the coupling, neither edge is a threefold level that lies clear of the other bands, so no split-off energy is given."]}, "run_times": {"this_property": ["r²SCAN single point (14 atoms, 24 k-points): 10 s on 4 vCPUs (AMD EPYC).", "r²SCAN single point (14 atoms, 108 k-points): 11 s on 16 vCPUs (AMD EPYC).", "r²SCAN single point with band energies, 4 runs (14 atoms, 81 k-points): from 8 s (bands at 22 k-points) to 24 s (bands at 91 k-points) on 16 vCPUs (AMD EPYC), summing to 52 s.", "r²SCAN+SOC single point with band energies (14 atoms, 36 k-points, with a search for the band edges over many further k-points): 33 s on 16 vCPUs (AMD EPYC).", "Together these used 26 vCPU-minutes."]}}